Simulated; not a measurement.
{"formula": "TiV2Sn", "space_group": "Ama2", "property": "magnetic ground state among collinear orders", "method": {"name": "r²SCAN", "program": "dft", "known_error": "On metals of V to Ni other than oxides and halides in our tests, it told rightly whether a magnet has a net moment or is an antiferromagnet in 82 of 96, made strong magnets' net moments 14% too large on average, and gave moments to 13 of 22 that have no magnetic order. Its competing phases and elements may have used any of our builds. Put on one zero, their energies agreed within 0.13 meV per atom in nine of ten, but about one magnetic run in fifty ended in another state."}, "notes": ["The moments are spins alone, and a site's is that within a sphere whose radius is about 0.4 of its atom's shortest bond.", "A label such as V1 counts that element's sites, in the structure's order.", "The values with spin–orbit coupling rest on a further run, with no atom moved and the spins started along c. All the others leave it out.", "Plain r²SCAN's moments in the antiferromagnetic metals that we tested were about right where the measured ones are large, but 1 to 2 μB too high where those are about 2 μB or less. Plain r²SCAN also gives moments, small or large, to many metals that have no magnetic order.", "r²SCAN's large moments on V made several metals' volumes over 5% too large in our tests."], "caution": "Some of these results are doubtful; see the notes after them.", "values": {"magnetic_order": "antiferromagnetic", "kind_of_order_is_decided_in_this_method": true, "net_moment_μB_per_formula_unit": 0.0, "site_moments_μB": {"Ti": [0.18, -0.18], "V1": [1.65, -1.65], "V2": [1.53, -1.53]}, "with_spin_orbit": {"sizes_of_spin_moments_μB": {"Ti": 0.18, "V": {"from": 1.53, "to": 1.66}}}, "without_it_on_the_same_k_points": {"sizes_of_spin_moments_μB": {"Ti": 0.18, "V": {"from": 1.53, "to": 1.66}}}, "list_of_orders": [{"order": "the ground state's order (spins opposed in all of the Ti–V2 pairs at 2.51 Å, all of the V1–V1 pairs at 2.52 Å, none of the Ti–V2 pairs at 2.56 Å and half of the V1–V2 pairs at 3.04 Å)", "energy_meV_per_magnetic_atom": -70}, {"order": "spins opposed in all of the Ti–V2 pairs at 2.51 Å, all of the V1–V1 pairs at 2.52 Å, all of the Ti–V2 pairs at 2.56 Å and half of the V1–V2 pairs at 3.04 Å (0.4 μB on Ti)", "energy_meV_per_magnetic_atom": -35}, {"order": "spins opposed in all of the V1–V1 pairs at 2.52 Å and half of the V1–V2 pairs at 3.04 Å (0.1 μB on Ti)", "energy_meV_per_magnetic_atom": -35}, {"order": "parallel spins on V2 with V1 opposed (0.1 μB on Ti and 0.3 to 1.3 μB on V)", "energy_meV_per_magnetic_atom": 0}]}, "structure": {"cell": {"a": 5.075, "b": 7.208, "c": 7.24}, "sites": [["Ti", "4b", 0.25, 0.125, 0], ["V", "4a", 0, 0, 0.3684], ["V", "4b", 0.25, 0.375, 0.2521], ["Sn", "4b", 0.25, 0.2445, 0.6225]], "relaxed_in": "r²SCAN", "starting_structure": "a calculated one from the Open Quantum Materials Database"}, "ground_state": {"method": "r²SCAN", "program": "dft", "energy_above_hull_meV_per_atom": 121}, "notes_on_the_results": {"notes": ["By their coarse meshes of k-points, the list's energies can be several meV off.", "The crystal lies 121 meV per atom above another structure of this formula, one from our own calculations in space group Fm-3m.", "Spins are opposed in all of the V1–V1 pairs at 2.54 Å and in half of the V1–V2 pairs at 3.10 Å.", "This is the lowest state found from 13 collinear starts. The list's distances and energies, per V, are from rougher runs with fewer k-points, on the structure relaxed from parallel spins. With the two compared states relaxed and with the full k-points, this state lies 91 meV per V below the state whose large V spins are parallel. The list leaves out further states, from −18.0 up.", "In its magnetic order, a distortion strains the crystal by up to 1.9% and shifts atoms by up to 0.06 Å, which is averaged out in the structure that is given."]}}